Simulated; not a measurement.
{"formula": "ZrTi2Bi", "space_group": "Cmcm", "property": "magnetic moments under pressure", "method": {"name": "r²SCAN, from cells of slightly less and more volume with the shape and atoms relaxed, at 0 K", "program": "dft", "known_error": "In our tests of r²SCAN on three strongly magnetic metals, the net moment's fall with pressure was within 12% of the measured one in two of them, but three times too small in YFe₂, and in 29 crystals whose d ln m/d ln V was 1 or more, another meta-GGA found no magnetic order in half, and typically differed by a factor of two in the rest."}, "notes": ["The values leave out spin–orbit coupling."], "caution": "The crystal's structure or ground state is in some doubt; see the notes after the results.", "values": {"log_moment_slope_with_log_volume": 1.53, "hydrostatic_bulk_modulus_GPa": 106}, "structure": {"cell": {"a": 3.985, "b": 20.875, "c": 4.02}, "sites": [["Zr", "4c", 0, 0.2007, 0.25], ["Ti", "4c", 0, 0.5511, 0.25], ["Ti", "4c", 0, 0.9495, 0.25], ["Bi", "4c", 0, 0.3453, 0.25]], "relaxed_in": "r²SCAN", "starting_structure": "a calculated one from the Alexandria database"}, "ground_state": {"method": "r²SCAN", "program": "dft", "energy_above_hull_meV_per_atom": 0, "magnetic_order": "antiferromagnetic"}, "notes_on_the_results": {"notes": ["With 2% less and more volume (steps of 0.02 in ln V), and the shape and atoms relaxed, in the same magnetic order, the pressure changes by +2.22 and −2.03 GPa, which is a bulk modulus of 106 GPa. Each 1% of volume changes a by 0.32%, b by 0.35% and c by 0.33%.", "The integral of the spin density's size, which is 0.42 μB per atom, changes by −3.08% when squeezed and by +3.05% when stretched, so d ln m/d ln V is 1.53.", "The remaining notes are on the crystal's structure and ground state.", "Only some starts reach its moments, and DFT often gives such a metal moments that the real one lacks, so this one's may not be real."]}, "run_times": {"this_property": ["r²SCAN relaxation in a fixed cell, 8 runs (16 atoms, 264 k-points, spin-polarised): from 38 s to 82 s (both of those: 4 steps) on 16 vCPUs, summing to 8.6 min."]}}